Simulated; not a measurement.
{"formula": "InGa2Sb3", "space_group": "Cc", "property": "surface energy and band edges", "of": {"face": "(1 1 0)", "terminations": ["Sb, with Ga at 0.80 Å beneath it as cut", "In, with Sb at 0.81 Å beneath it as cut"]}, "method": {"name": "r²SCAN+rVV10 on a slab", "program": "dft"}, "notes": ["The slab's two sides differ, so its energy and stress are their means, and any pair of numbers is in the order of the terminations.", "The slab is bare and stoichiometric. A learned potential (PET-OMat) chose its cut.", "The values leave out spin–orbit coupling.", "The remaining notes are on the crystal's structure and ground state.", "The ground state's two gaps alone don't show whether spin–orbit coupling has inverted the bands.", "With spin–orbit coupling a gap in r²SCAN+rVV10 is usually too narrow, unless the bands are inverted, so it needn't be nearer the real one than the gap without."], "caution": "Some of these results are doubtful; see the notes after them.", "values": {"mean_surface_energy_J_per_m2": null, "ionisation_energy_eV": null, "electron_affinity_eV": null}, "structure": {"cell": {"a": 7.64, "b": 13.249, "c": 7.629, "beta": 109.3}, "sites": [["In", "4a", 0, 0.0855, 0], ["Ga", "4a", 0.0002, 0.4168, -0.0002], ["Ga", "4a", 0.4995, 0.246, 0.9993], ["Sb", "4a", 0.3652, 0.4079, 0.1119], ["Sb", "4a", 0.3684, 0.2412, 0.6294], ["Sb", "4a", 0.3898, 0.0817, 0.1312]], "relaxed_in": "r²SCAN+rVV10", "starting_structure": "a calculated one from the Alexandria database", "slab": {"atoms": 36, "thickness_A": 19.0, "surface_cell": {"a": 7.63, "b": 7.65, "gamma": 99.5}}}, "ground_state": {"method": "r²SCAN+rVV10", "program": "dft", "energy_above_hull_meV_per_atom": 7, "magnetic_order": "none"}, "notes_on_the_results": {"notes": ["As cut, the slab seems to have an electric field inside, from a polar cut or from charge that passes between its sides, and it wasn't relaxed. Another termination of this face needn't have one. Such a field tilts a slab's levels, and makes its energy depend on its thickness. So its figures are unreliable, and none is given as a value.", "The cut breaks 5.2 In–Sb (2.81 Å) and 3.5 Ga–Sb (2.64 to 2.67 Å) bonds per nm², for the two new faces together.", "The remaining notes are on the crystal's structure and ground state.", "In r²SCAN+rVV10, a gap as narrow as this crystal's is often half the real one, or less."], "on_the_method": {"known_error": "None applies, since it gives no value."}}, "run_times": {"this_property": ["The learned potential PET-OMat, first guess at the structure, which DFT may not use (12 atoms): 8 s on 4 vCPUs (Intel Xeon).", "The learned potential PET-OMat, screening and relaxations of candidate slabs, 5 runs (at most 128 atoms): from 48 s (1 face) to 4.6 min (14 faces) on 16 vCPUs, summing to 9.3 min.", "r²SCAN+rVV10 relaxation in a fixed cell, 6 runs (9 k-points, cell with vacuum): from 29 s (24 atoms, 4 steps) to 1.9 min (60 atoms, 7 steps) on 16 vCPUs, summing to 7.2 min.", "r²SCAN+rVV10 single point, 8 runs: from 15 s (12 atoms, 80 k-points) to 6.8 min (12 atoms, 672 k-points) on 4 vCPUs, summing to 16 min.", "r²SCAN+rVV10 single point (36 atoms, 16 k-points, cell with vacuum): 4 s on one H100 GPU.", "r²SCAN+rVV10 single point, 25 runs: from 14 s (12 atoms, 96 k-points) to 7.5 min (72 atoms, 32 k-points, cell with vacuum) on 16 vCPUs (AMD EPYC), summing to 45 min.", "r²SCAN+rVV10 single point with band energies, 3 runs (cell with vacuum): from 75 s (36 atoms, 16 k-points, bands at 20 k-points) to 4.7 min (60 atoms, 12 k-points, bands at 17 k-points) on 16 vCPUs (AMD EPYC), summing to 9.1 min.", "r²SCAN+rVV10 single point with band energies, 2 runs (12 atoms, bands at 1 k-point): 18 s (36 k-points) and 21 s (4×4×4 k-mesh) on 4 vCPUs.", "HSE06 single point with band energies (12 atoms, 36 k-points, bands at 1 k-point): 40 s on 16 vCPUs (AMD EPYC).", "HSE06 single point, 3 runs (cell with vacuum): from 11 min (24 atoms, 9 k-points) to 35 min (36 atoms, 6 k-points) on 16 vCPUs (AMD EPYC), summing to 80 min.", "Together these used 42 vCPU-hours and 4 s of an H100.", "These runs were for 8 cuts of its faces together."]}}